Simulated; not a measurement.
{"formula": "SrSeO4", "space_group": "P2_1/c", "property": "relaxed structure and ground state", "method": {"name": "r²SCAN+D4", "program": "dft", "in_general": "The crystal is relaxed with density functional theory in a plane-wave PAW code, using r²SCAN+D4, with spin. That is r²SCAN, a meta-GGA functional, with the D4 correction for dispersion forces. DFT starts from a learned potential's guess (PET-MAD or PET-OMat) where that lies near the starting structure, and from the starting structure too where the guess goes far. A few collinear magnetic orders are tried wherever a moment survives, and the relaxation keeps the starting symmetry unless such an order lowers it. All this is at 0 K, for perfectly ordered crystals, without zero-point energy, spin–orbit coupling or a Hubbard U. D4 adds an attraction between pairs of atoms, whose strength goes by their elements, their numbers of neighbours and their estimated charges, and a term for triples. For many elements the pairs' strength can change abruptly with the number of neighbours, which put steps of up to 40 meV per atom in the energies of their measured crystals as we scaled the cells. Such steps turned up with Be, Na, Mg, K, Ca, Cr, Mn, Fe, Co, Ni, Rb, Sr, Tc, Ru, Pd, In, Sn, Cs, Ba, Eu, Re, Os, Tl and Pb, though seldom with some of them. Smaller ones, of up to about 7 meV per atom, also turned up with some of the other elements, most often Mo and W."}, "notes": ["The dispersion term of r²SCAN+D4 can change abruptly with an atom's number of neighbours. As we scaled measured crystals' cells, this put steps of up to 14 meV per atom in the energies of some with Sr. We didn't check this crystal or its elements' references for such a step. One could make its cell and energy wrong."], "values": {"volume_Å3_per_atom": 14.39, "density_g_per_cm3": 4.44, "formation_energy_eV_per_atom": -1.897, "band_gap_eV": 4.7, "least_direct_gap_eV": 4.72, "magnetic_order": "none"}, "structure": {"cell": {"a": 6.846, "b": 7.324, "c": 8.637, "beta": 127.13}, "sites": [["Sr", "4e", 0.1768, 0.157, 0.2787], ["Se", "4e", 0.3098, 0.6653, 0.194], ["O", "4e", 0.1169, 0.6613, 0.6151], ["O", "4e", 0.1927, 0.5044, 0.2477], ["O", "4e", 0.3288, 0.6107, 0.0186], ["O", "4e", 0.408, 0.2154, 0.123]], "relaxed_in": "r²SCAN+D4", "starting_structure": "a measured one from the Crystallography Open Database", "before_relaxation": {"space_group": "P2_1/c", "cell": {"a": 6.874, "b": 7.34, "c": 8.656, "beta": 127.08}, "sites": [["Sr", "4e", 0.1779, 0.1577, 0.2792], ["Se", "4e", 0.3078, 0.6651, 0.1936], ["O", "4e", 0.1158, 0.6625, 0.6154], ["O", "4e", 0.1932, 0.5052, 0.2484], ["O", "4e", 0.3257, 0.6094, 0.0192], ["O", "4e", 0.412, 0.2167, 0.1248]]}}, "measured": ["Measured at an unlisted temperature: a = 6.874 Å, b = 7.340 Å, c = 8.656 Å and β = 127.08° (Effenberger and Pertlik, Zeitschrift für Kristallographie, 1986; COD 9014342). The relaxed volume is 0.9% smaller. In the measured cell, the relaxed fractional coordinates put every atom within 0.03 Å of its measured place."], "notes_on_the_results": {"notes": ["Relaxed SrSeO₄: space group P2_1/c, 24 atoms in the primitive cell, 14.39 Å³ per atom, 4.44 g/cm³", "Neighbours: Sr has 9 O at 2.56 to 2.98 Å [1 more O at 3.28 Å]. Se has 4 O (2 at 1.64 and 2 at 1.65 Å) [SeO₄ tetrahedron, angles 104 to 114°]. O1 has 1 Se at 1.65 Å and 3 Sr (1 at 2.63, 1 at 2.71 and 1 at 2.98 Å). O2 has 1 Se at 1.64 Å and 2 Sr at 2.57 and 2.65 Å. O3 has 1 Se at 1.65 Å and 2 Sr at 2.57 and 2.74 Å. O4 has 1 Se at 1.64 Å and 2 Sr at 2.56 and 2.66 Å.", "Formation energy: −1.897 eV per atom, from fcc Sr (space group Fm-3m, ferromagnetic in r²SCAN+D4, unlike the real metal; the moments lower it by about 8 meV per atom), trigonal Se (space group P3_121) and O₂ molecules.", "Magnetism: no moments survive from a start with parallel spins.", "Band gap (r²SCAN+D4): 4.70 eV, indirect, from the zone-boundary point k = (0.5, 0, 0) to Γ. The least direct gap is 4.72 eV, at Γ. Here k is in the reciprocal axes of the conventional cell."]}, "run_times": {"this_calculation": ["The learned potential PET-MAD, first guess at the structure, which DFT may not use (24 atoms): 9 s on 4 vCPUs (Intel Xeon).", "r²SCAN+D4 single point, 2 runs (24 atoms): 7 s (120 k-points) and 15 s (36 k-points, spin-polarised) on 16 vCPUs.", "r²SCAN+D4 relaxation (24 atoms, 36 k-points, 6 steps): 24 s on 16 vCPUs (Intel Xeon).", "r²SCAN+D4 single point with band energies, 2 runs (24 atoms, 36 k-points): 10 s (bands at 22 k-points) and 34 s (bands at 89 k-points) on 16 vCPUs.", "Together these used 25 vCPU-minutes."]}}